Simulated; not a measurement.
{"formula": "IrSe2", "space_group": "Pnma", "property": "relaxed structure and formation energy", "method": {"name": "r²SCAN", "program": "dft", "known_error": "On compounds other than oxides and halides in our tests, it missed measured formation enthalpies by 0.06 eV per atom and volumes by 1.6% on average. Its competing phases and elements may have used any of our builds. Put on one zero, their energies agreed within 0.13 meV per atom in nine of ten, but about one magnetic run in fifty ended in another state."}, "notes": ["A learned potential took the relaxation's first steps, and DFT finished it. No distortion of lower symmetry was looked for, except any that an order of spins or orbitals brings, so the crystal may be unstable against one.", "The values with spin–orbit coupling rest on a further run, with no atom moved. All the others leave it out.", "The hull is built from a list of measured and predicted phases of these elements, in the same method. Most of those were relaxed by a learned potential and then loosely by DFT, which in a few left the potential's cell as it was.", "In our tests the cohesive energies of 22 transition metals missed by 0.4 eV per atom on average, and a compound carries its elements' errors in proportion.", "The states at the Fermi level are averaged over about 0.1 eV.", "A label such as Se1 counts that element's sites, in the structure's order.", "A crystal with this formula and space group has been made, but this one began from another, predicted structure, and needn't have the same arrangement of atoms.", "The formation energy is relative to fcc Ir and trigonal Se."], "values": {"formation_energy_eV_per_atom": -0.383, "energy_above_hull_meV_per_atom": 33, "cohesive_energy_eV_per_atom": 4.44, "band_gap_eV": 0.0, "states_at_fermi_level_per_eV_per_atom": 0.25, "unenhanced_sommerfeld_coefficient_mJ_per_K2_per_mol_of_atoms": 0.59, "density_g_per_cm3": 9.75, "volume_Å3_per_atom": 19.87, "magnetic_order": "none", "formation_energy_with_spin_orbit_eV_per_atom": -0.38, "band_gap_with_spin_orbit_eV": 0.0, "states_at_fermi_level_with_spin_orbit_per_eV_per_atom": 0.27, "dimensions_of_bonding": 3, "is_polar": false, "nearest_neighbours_Å": {"Ir–Se": 2.44}, "neighbours": {"Ir": "6 Se at 2.44 to 2.55 Å [IrSe₆ octahedron, angles 81 to 99°]", "Se1": "3 Ir (1 at 2.44 and 2 at 2.46 Å) and 1 Se at 2.94 Å", "Se2": "3 Ir (2 at 2.51 and 1 at 2.55 Å) and 1 Se at 2.94 Å"}, "shortest_distances_of_other_pairs_Å": {"Ir–Ir": 3.75}, "lowest_mixture_of_other_formulas": [{"formula": "Ir3Se8", "space_group": "R-3", "share_of_atoms": 0.524, "formation_energy_eV_per_atom": -0.354, "structure_is_from": "the Materials Project"}, {"formula": "Ir2Se3", "space_group": "Pbcn", "share_of_atoms": 0.476, "formation_energy_eV_per_atom": -0.332, "structure_is_by_analogy": true}], "energy_above_that_mixture_meV_per_atom": -40}, "measured": ["Measured on IrSe2 (orthorhombic, Pnma): optical gap 1.0 eV (polycrystal, p-type, approximate value)."], "structure": {"cell": {"a": 12.444, "b": 3.746, "c": 5.115}, "sites": [["Ir", "4c", 0.1348, 0.25, 0.0278], ["Se", "4c", 0.3088, 0.25, 0.8066], ["Se", "4c", 0.4475, 0.25, 0.2707]], "relaxed_in": "r²SCAN", "before_relaxation": {"source": "a calculated one from the Alexandria database", "space_group": "Pnma", "cell": {"a": 12.523, "b": 3.792, "c": 5.144}, "sites": [["Ir", "4c", 0.135, 0.25, 0.0292], ["Se", "4c", 0.3099, 0.25, 0.8096], ["Se", "4c", 0.4466, 0.25, 0.2739]]}}, "notes_on_the_results": {"notes": ["Through its 6 Se, Ir shares edges with 4 Ir, and corners with 4 Ir (Ir–Se–Ir 121°).", "The crystal lies 33 meV per atom above another structure of this formula, a measured one (COD 9009096) in space group Pnma too but with its atoms arranged differently. That structure has a formation energy of −0.416 eV per atom and 19.8 Å³ per atom, and is listed with 24 atoms in its primitive cell. On its own mesh of k-points, that structure's gap is 0.3 eV in r²SCAN (a full calculation, which looks between those k-points, may find it up to 1 eV narrower, or closed).", "The relaxed crystal is itself among the listed phases.", "No lower state came from starting with parallel spins.", "It has no gap, as the valence and conduction bands overlap, by at least 0.40 eV.", "With spin–orbit coupling it has no gap, as the valence and conduction bands overlap by at least 0.30 eV. Without it there is none, as they overlap by at least 0.40 eV. The two overlaps come from different k-points, so a change in them needn't all be the coupling's."]}, "run_times": {"relaxation_and_ground_state": ["The learned potential PET-MAD, first guess at the structure, which DFT may not use (12 atoms): 14 s on 4 vCPUs (AMD EPYC).", "r²SCAN single point, 5 runs (12 atoms): from 13 s (140 k-points, light settings) to 31 s (360 k-points) on 4 vCPUs (AMD EPYC), summing to 1.8 min.", "r²SCAN relaxation (12 atoms, 140 k-points, 7 steps): 18 s on 16 vCPUs (AMD EPYC).", "r²SCAN single point with band energies, 2 runs (12 atoms, 216 k-points): 18 s (bands at 183 k-points) and 27 s (bands at 551 k-points) on 16 vCPUs (AMD EPYC).", "r²SCAN single point with band energies, 2 runs (12 atoms, 216 k-points): 20 s (bands at 7 k-points) and 29 s (bands at 28 k-points) on 4 vCPUs (AMD EPYC).", "r²SCAN single point with density of states (12 atoms, 96 k-points, 768-point k-mesh for the density of states): 24 s on 16 vCPUs (Intel Xeon).", "r²SCAN+SOC single point with density of states (12 atoms, 96 k-points, 768-point k-mesh for the density of states): 58 s on 16 vCPUs (AMD EPYC).", "r²SCAN+SOC single point with band energies (12 atoms, 96 k-points, bands at 13 k-points): 19 s on 16 vCPUs (AMD EPYC).", "Together these used 55 vCPU-minutes."]}}